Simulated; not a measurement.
{"formula": "Ti2Zn3Ga3", "space_group": "Pmmm", "property": "relaxed structure and formation energy", "method": {"name": "r²SCAN", "program": "dft", "known_error": "On alloys and other crystals with few anions or none in our tests, it missed measured formation enthalpies by 0.05 eV per atom and volumes by 1.5% on average. Its competing phases and elements may have used one too. Put on one zero, their energies agreed within 0.13 meV per atom in nine of ten, but about one magnetic run in fifty ended in another state."}, "notes": ["A learned potential took the relaxation's first steps, and DFT finished it. No distortion of lower symmetry was looked for, except any that an order of spins or orbitals brings, so the crystal may be unstable against one.", "The hull is built from a list of measured and predicted phases of these elements, in the same method. Most of those were relaxed by a learned potential and then loosely by DFT, which in a few left the potential's cell as it was.", "In our tests the cohesive energies of 22 transition metals missed by 0.4 eV per atom on average, and a compound carries its elements' errors in proportion.", "The states at the Fermi level are averaged over about 0.1 eV.", "A label such as Zn1 counts that element's sites, in the structure's order.", "The formation energy is relative to ω-Ti (lower in r²SCAN than its usual form), hcp Zn and α-Ga."], "values": {"formation_energy_eV_per_atom": -0.406, "energy_above_hull_meV_per_atom": 0, "cohesive_energy_eV_per_atom": 3.19, "band_gap_eV": 0.0, "states_at_fermi_level_per_eV_per_atom": 0.31, "unenhanced_sommerfeld_coefficient_mJ_per_K2_per_mol_of_atoms": 0.73, "density_g_per_cm3": 7.06, "volume_Å3_per_atom": 14.74, "magnetic_order": "none", "dimensions_of_bonding": 3, "is_polar": false, "nearest_neighbours_Å": {"Zn–Zn": 2.7, "Ti–Ga": 2.71, "Zn–Ga": 2.72}, "neighbours": {"Ti": "6 Ga (2 at 2.71, 2 at 2.73 and 2 at 2.76 Å) and 6 Zn (4 at 2.77 and 2 at 2.78 Å) [cuboctahedron]", "Zn1": "4 Zn at 2.70 Å, 4 Ga at 2.77 Å and 4 Ti at 2.78 Å [cuboctahedron]", "Zn2": "2 Zn at 2.70 Å, 6 Ga (2 at 2.72, 2 at 2.77 and 2 at 2.79 Å) and 4 Ti at 2.77 Å [cuboctahedron]", "Ga1": "8 Zn (4 at 2.72 and 4 at 2.77 Å) and 4 Ti at 2.76 Å [cuboctahedron]", "Ga2": "4 Ti at 2.71 Å, 4 Ga at 2.77 Å and 4 Zn at 2.79 Å [cuboctahedron]", "Ga3": "4 Ti at 2.73 Å, 4 Ga at 2.77 Å and 4 Zn at 2.77 Å [cuboctahedron]"}, "shortest_distances_of_other_pairs_Å": {"Ti–Ti": 3.78}, "lowest_mixture_of_other_formulas": [{"formula": "TiZnGa2", "space_group": "P4/mmm", "share_of_atoms": 0.5, "formation_energy_eV_per_atom": -0.412, "structure_is_from": "the Materials Project"}, {"formula": "TiZn2Ga", "space_group": "P4/mmm", "share_of_atoms": 0.5, "formation_energy_eV_per_atom": -0.374, "structure_is_by_analogy": true}], "energy_above_that_mixture_meV_per_atom": -13}, "structure": {"cell": {"a": 3.888, "b": 3.94, "c": 7.694}, "sites": [["Ti", "2q", 0, 0, 0.2543], ["Zn", "1e", 0, 0.5, 0], ["Zn", "2t", 0.5, 0.5, 0.243], ["Ga", "1b", 0.5, 0, 0], ["Ga", "1d", 0.5, 0, 0.5], ["Ga", "1g", 0, 0.5, 0.5]], "relaxed_in": "r²SCAN", "before_relaxation": {"source": "a calculated one from the Open Quantum Materials Database", "space_group": "Pmmm", "cell": {"a": 3.914, "b": 3.98, "c": 7.744}, "sites": [["Ti", "2q", 0, 0, 0.2545], ["Zn", "1e", 0, 0.5, 0], ["Zn", "2t", 0.5, 0.5, 0.2434], ["Ga", "1b", 0.5, 0, 0], ["Ga", "1d", 0.5, 0, 0.5], ["Ga", "1g", 0, 0.5, 0.5]]}}, "notes_on_the_results": {"notes": ["No lower state came from starting with parallel or opposed spins."]}, "run_times": {"relaxation_and_ground_state": ["The learned potential PET-MAD, first guess at the structure, which DFT may not use (8 atoms): 9 s on 4 vCPUs (AMD EPYC).", "r²SCAN single point, 10 runs (8 atoms): from 10 s (300 k-points, light settings) to 26 s (294 k-points, spin-polarised, light settings) on 4 vCPUs (AMD EPYC), summing to 2.5 min.", "r²SCAN single point, 4 runs (16 atoms, spin-polarised, light settings): from 9 s (150 k-points) to 12 s (160 k-points) on 16 vCPUs (AMD EPYC), summing to 40 s.", "r²SCAN relaxation, 2 runs (8 atoms): 10 s (800 k-points, 4 steps) and 12 s (320 k-points, 6 steps) on 16 vCPUs (AMD EPYC).", "r²SCAN single point with band energies (8 atoms, 392 k-points, bands at 330 k-points): 9 s on 16 vCPUs (AMD EPYC).", "Together these used 30 vCPU-minutes."]}}